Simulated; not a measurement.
{"formula": "SrClF", "space_group": "P4/nmm", "property": "the elastic constants, and the bulk, shear and Young's moduli", "method": {"name": "small strains, starting from the crystal as relaxed in revPBE+D3", "program": "our DFT code", "run_in": "revPBE+D3", "as_run": ["Our DFT code strained the relaxed crystal, in revPBE+D3."], "in_general": "The cell is strained slightly along each independent direction, its atoms are relaxed, and the elastic constants are read from the stresses, in the ground state's own method and magnetic order. The moduli are Hill's means for a dense polycrystal at 0 K. They say how a perfect crystal gives at first, and nothing of when it yields or breaks. Our DFT code, VASP or ABINIT gives the forces and stresses, and our own scripts fit the constants to them. Outside our DFT code they also relax the atoms, and they correct VASP's stress for its cutoff."}, "notes": ["Our DFT code strained the relaxed crystal, in revPBE+D3."], "structure": {"origin_choice": 2, "cell": {"a": 4.137, "c": 7.011}, "sites": [["Sr", "2c", 0.25, 0.25, 0.2029], ["Cl", "2c", 0.25, 0.25, 0.6413], ["F", "2a", 0.75, 0.25, 0]], "relaxed_in": "revPBE+D3", "starting_structure": "a measured one from the Crystallography Open Database"}, "values": {"bulk_modulus_in_GPa": 49, "shear_modulus_in_GPa": 25, "Young's_modulus_in_GPa": 64}, "notes_on_the_results": {"notes": ["Elastic constants in GPa (atoms relaxed under strains of about 1%, x along a and y in the plane of a and b): C₁₁ = 82.0, C₁₂ = 26.1, C₁₃ = 36.9, C₃₃ = 74.0, C₄₄ = 25.7, C₆₆ = 29.0.", "A polycrystal, by Hill's mean: bulk modulus 48.6 GPa, shear modulus 24.9 GPa, Young's modulus 63.9 GPa, Poisson's ratio 0.28."]}, "run_times": {"this_calculation": ["Our DFT code, revPBE+D3 relaxation in a fixed cell for the elastic constants, 4 runs (6 atoms, 150 k-points): from 6 s to 7 s (both of those: 4 steps) on 4 vCPUs (Intel Xeon), summing to 26 s."]}}